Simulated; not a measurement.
{"formula": "Mg5Ag2Ga2", "space_group": "C2/m", "property": "optical response and colour of a metal", "method": {"name": "r²SCAN", "program": "dft", "known_error": "In our tests on 21 metals, its reflectance near 633 nm missed the measured one by 4 percentage points in the median, but by 19 to 28 in copper, TiN and AuAl₂, and in an earlier test by 38 in VN."}, "notes": ["The spectrum is that of independent particles, without local fields or spin–orbit coupling. The free electrons' damping isn't calculated, but taken as 0.1 eV. The transitions between bands are smeared by 0.1 eV, and their lifetimes, which would smooth peaks and dips, are left out.", "A reflectance is a flat surface's at normal incidence, and the colour is that of its mirror reflection in daylight. They and ε are means over polarisations. The film is free-standing and has that mean ε, and the sunlight is AM1.5G. The sphere is far smaller than the wavelength, and a value for a range is a mean over photon energy.", "r²SCAN puts the filled d bands of Ag too high, so any transitions from them begin too low, in a true metal by some tenths of an eV.", "The lowest plasmon is taken as the first energy at which ε₁ rises through zero with an ε₂ under 2, or under 5 if that zero is sharp. The strongest peak of energy loss can lie far higher. Over 8 eV ε₁ often grazes zero, so the plasmon can be many eV wide, and another zero could have counted. Its energy hasn't been tested against measurement."], "structure": {"cell": {"a": 9.626, "b": 4.199, "c": 8.651, "beta": 96.29}, "sites": [["Mg", "2a", 0, 0, 0], ["Mg", "4i", 0.0714, 0, 0.6631], ["Mg", "4i", 0.3711, 0, 0.7912], ["Ag", "4i", 0.3222, 0, 0.1178], ["Ga", "4i", 0.227, 0, 0.4104]], "relaxed_in": "r²SCAN", "starting_structure": "a calculated one from the Alexandria database"}, "values": {"unscreened_plasma_energy_of_free_electrons_eV": 5.08, "least_unscreened_plasma_energy_over_polarisations_eV": 4.71, "polarisation_of_plasmon_and_onset": "in the direction in which the crystal conducts best", "lowest_plasmon_eV": 11.41, "interband_onset_eV": null, "reflectance_percent": {"450 nm": 76, "550 nm": 73, "633 nm": 68, "650 nm": 68}, "permittivity_at_633_nm": {"ε1": -12, "ε2": 29}, "interband_ε2": {"0.5 eV": 81, "0.75 eV": 70, "1 eV": 54, "1.25 eV": 48, "1.5 eV": 36, "2 eV": 29, "3 eV": 9.9, "5 eV": 1.9}, "plasmonic_quality_−ε1/ε2_at_633_nm": 0.43, "colour_CIELAB": {"L*": 88, "a*": -2, "b*": -3, "C*": 3}, "sunlight_absorbed_by_an_opaque_piece_percent": 27, "daylight_through_a_10_nm_film_percent": 13, "width_of_hyperbolic_range_eV": 0.0, "absorption_of_a_small_sphere_in_water_um2_per_um3": {"400 to 700 nm": 9.0, "700 to 1350 nm": 3.2}, "mean_interband_ε2_from_800_to_2500_nm": 57}, "ground_state": {"method": "r²SCAN", "program": "dft", "energy_above_hull_meV_per_atom": 75, "magnetic_order": "none"}, "notes_on_the_results": {"notes": ["The free electrons' plasma energy is 5.08 eV (5.3 at 14° from c, 5.2 along b and 4.7 at 20° from a). The plasmon is given for light polarised in the direction in which the crystal conducts best. With the transitions between bands, the lowest plasmon lies at 11.41 eV, where that polarisation's ε₁ rises through zero and ε₂, with the free electrons' part, is 0.54.", "For light polarised in the direction in which the crystal conducts best, the ε₂ of the transitions between bands is already over 1 at 0.3 eV, the lowest energy that is looked at, so no onset is given. A clear window, in which it stays under 1 just above the plasmon, is looked for only where the plasmon lies under 5 eV.", "At 633 nm, by axis, ε is −24 + 26i along c, −9.4 + 36i perpendicular to the bc plane and −4.1 + 26i along b. Depending on the polarisation, the reflectance runs from 61 to 77%, a contrast of 16 points.", "The absorption of a small sphere of it in water has no strong, clear peak between 0.5 and 5 eV, but rises to 216 μm² per μm³ by 5 eV. The sphere's plasmon needs ε₁ near −3.5 and a small ε₂.", "From 1.12 eV to 1.26 eV, ε₁ is negative for one polarisation and positive for another. But to count as hyperbolic it has to be larger in size than ε₂ in both, and no such range is 0.05 eV wide. Within that stretch it comes nearest at 1.20 eV, where ε is −34 + 64i along c and 0.74 + 38i perpendicular to the bc plane."]}, "run_times": {"this_property": ["r²SCAN single point with independent-particle optics (9 atoms, 384 k-points, 192-point k-mesh for the optics, 110 bands, k·p interpolation between the k-points): 1.7 min on 4 vCPUs (AMD EPYC)."]}}